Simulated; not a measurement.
{"formula": "Na2AgSnBr5", "space_group": "Cmc2_1", "property": "electric field gradients and quadrupole couplings", "method": {"name": "r²SCAN+rVV10", "program": "dft", "known_error": "In our tests on 74 crystals, 83 quadrupole couplings of various elements lay typically 10% from the measured ones, and within 25% four times in five, though small ones can be far off."}, "notes": ["The gradients are for atoms at rest. Vzz is the tensor's principal value of largest size. A coupling is the size of eQVzz/h, for the isotope's tabulated quadrupole moment Q (Stone, IAEA, INDC(NDS)-0833, 2021). A site's number counts its element's sites in the structure's order.", "Spin–orbit coupling is left out, which can move the gradients at and beside Sn. In our tests it moved some heavy elements' by next to nothing, and Bi's in Bi₂Se₃ by over half.", "The remaining notes are on the crystal's structure and ground state.", "r²SCAN+rVV10 puts Cu's and Ag's filled d levels too high, so such a compound's gap is typically 1 to 2 eV too narrow, and can close."], "caution": "Some of these results are doubtful; see the notes after them.", "values": {"sites": {"Na1": {"Vzz_1e21_V_per_m2": 0.22, "asymmetry": 0.84, "isotope": "23Na", "quadrupole_coupling_size_MHz": 0.551, "highest_NQR_line_MHz": 0.306}, "Na2": {"Vzz_1e21_V_per_m2": 0.42, "asymmetry": 0.84, "isotope": "23Na", "quadrupole_coupling_size_MHz": 1.05, "highest_NQR_line_MHz": 0.581}, "Ag": {"Vzz_1e21_V_per_m2": 7.25, "asymmetry": 0.94}, "Sn": {"Vzz_1e21_V_per_m2": -6.03, "asymmetry": 0.14}, "Br1": {"Vzz_1e21_V_per_m2": -5.88, "asymmetry": 0.08, "Vzz_axis": "at 78° to its shortest bond (to Ag)", "isotope": "79Br", "quadrupole_coupling_size_MHz": 43.9, "highest_NQR_line_MHz": 22.0}, "Br2": {"Vzz_1e21_V_per_m2": -5.87, "asymmetry": 0.08, "Vzz_axis": "at 78° to its shortest bond (to Sn)", "isotope": "79Br", "quadrupole_coupling_size_MHz": 43.8, "highest_NQR_line_MHz": 21.9}, "Br3": {"Vzz_1e21_V_per_m2": -7.45, "asymmetry": 0.17, "Vzz_axis": "at 78° to its shortest bond (to Sn)", "isotope": "79Br", "quadrupole_coupling_size_MHz": 55.6, "highest_NQR_line_MHz": 27.9}, "Br4": {"Vzz_1e21_V_per_m2": 16.6, "asymmetry": 0.28, "Vzz_axis": "towards a neighbouring Sn", "isotope": "79Br", "quadrupole_coupling_size_MHz": 124, "highest_NQR_line_MHz": 62.6}, "Br5": {"Vzz_1e21_V_per_m2": 8.5, "asymmetry": 0.21, "Vzz_axis": "towards a neighbouring Ag", "isotope": "79Br", "quadrupole_coupling_size_MHz": 63.5, "highest_NQR_line_MHz": 32.0}}}, "structure": {"cell": {"a": 4.217, "b": 17.643, "c": 14.218}, "sites": [["Na", "4a", 0, 0.089, 0], ["Na", "4a", 0, 0.1238, 0.3931], ["Ag", "4a", 0, 0.4489, 0.2163], ["Sn", "4a", 0, 0.2297, 0.6405], ["Br", "4a", 0, 0.0602, 0.599], ["Br", "4a", 0, 0.2824, 0.2838], ["Br", "4a", 0, 0.2648, -0.0135], ["Br", "4a", 0, 0.3866, 0.6484], ["Br", "4a", 0, 0.5006, 0.8898]], "relaxed_in": "r²SCAN+rVV10", "starting_structure": "a calculated one from the Alexandria database"}, "ground_state": {"method": "r²SCAN+rVV10", "program": "dft", "energy_above_hull_meV_per_atom": 68, "magnetic_order": "none"}, "notes_on_the_results": {"notes": ["By Löwdin's projections, Br3's p orbital along the axis of Vzz holds 1.91 electrons, and the two across it 1.80 each on average; Br4's p orbital along the axis of Vzz holds 1.70 electrons, and the two across it 1.92 each on average; Br5's p orbital along the axis of Vzz holds 1.84 electrons, and the two across it 1.92 each on average. These counts move charge from anions to cations, so they compare only between sites with like neighbours, and to about 0.03 electron. In our tests such counts followed large changes of a gradient, but not always those of about 10%.", "Where the asymmetry is near 1, Vzz's sign and axis say little.", "The remaining notes are on the crystal's structure and ground state.", "The crystal's relaxation moved far from the starting structure."]}, "run_times": {"this_property": ["r²SCAN+rVV10 single point with electric field gradients (18 atoms, 96 k-points): 34 s on 16 vCPUs (Intel Xeon).", "r²SCAN+rVV10 single point (18 atoms, 96 k-points): 48 s on 16 vCPUs (Intel Xeon).", "Together these used 22 vCPU-minutes."]}}